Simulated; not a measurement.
{"formula": "MgZr6Zn2", "space_group": "C2/m", "property": "orbital make-up of the electronic states", "method": {"name": "r²SCAN, with Löwdin's projections of the states", "program": "our DFT code", "known_error": "In our tests on 61 crystals, our DFT code and VASP agreed within 0.05 eV on a centre and 1 point on a share nine times in ten, but another choice of orbitals often changes a share by 10 to 60% of itself, and typically moves a centre by 0.1 eV, or by 0.3 for an early metal's d and 0.7 for a metal's p."}, "notes": ["Our DFT code projects the states on free atoms' orbitals, made orthogonal by Löwdin's method, and our own script averages over energy, so counts and shares are approximate.", "A shell's centre is the mean energy of the middle 80% of its filled states, over all its element's atoms, and its marks are the means around their 10% and 90% points. Its count includes its share of the bonds, so a formally empty shell has one too.", "In our tests against measurement (in arXiv:1505.05245 and arXiv:2007.11150), r²SCAN put the d states of Zn and Cd 1.6 to 3.2 eV too high.", "Energies are from the Fermi level, and states are counted down to −17 eV. A shell may have gaps between its marks, so its centre is a mean and needn't be a level. Weight in a distant band can pull a mark far out, and the centre too.", "Densities of states are of both spins, and are converged to about 5%, except beside narrow peaks and in dips. Those at the Fermi level are averaged over about 0.1 eV, so beside a steep edge they take in its tail.", "The rest of the states lies in shells that aren't named, such as most elements' outer s, or in no orbital, as between the atoms. Most metals' empty p shells aren't projected on, so their neighbours' counts and shares take in part of that weight."], "values": {"filled_shells": {"Zr 4d": {"electrons_per_atom": 3.2, "centre_eV": -1.49, "lower_mark_eV": -3.2, "upper_mark_eV": -0.3}, "Zn 3d": {"electrons_per_atom": 9.9, "centre_eV": -7.36, "lower_mark_eV": -7.5, "upper_mark_eV": -7.3}}, "states_at_the_fermi_level_per_eV_per_atom": 0.87, "mean_states_per_eV_per_atom_in_ranges_from_the_fermi_level": {"−1.5 to 0 eV": 0.95, "−0.3 to 0 eV": 0.82, "0 to 0.3 eV": 1.13, "0 to 1.5 eV": 0.96}, "shares_at_the_fermi_level_percent": {"Zr 4d": 79, "the rest": 20}, "states_at_the_fermi_level_per_eV_per_atom_of_its_element": {"Zr 4d": 1.03, "Zn 3d": 0.014}}, "structure": {"cell": {"a": 11.566, "b": 3.219, "c": 10.534, "beta": 106}, "sites": [["Mg", "2a", 0, 0, 0], ["Zr", "4i", 0.0275, 0, 0.3495], ["Zr", "4i", 0.3116, 0, 0.4029], ["Zr", "4i", 0.3197, 0, 0.121], ["Zn", "4i", 0.3631, 0, 0.8154]], "relaxed_in": "r²SCAN", "starting_structure": "a calculated one from the Alexandria database"}, "ground_state": {"method": "r²SCAN", "program": "our DFT code", "energy_above_hull_meV_per_atom": 87, "magnetic_order": "none"}, "notes_on_the_results": {"notes": ["Within 1.5 eV of the Fermi level the density of states, per eV and atom and averaged over about 0.1 eV, is highest (1.30) at +0.25 eV. Within 1.5 eV of the Fermi level it is lowest (0.74) at +1.30 eV."]}, "run_times": {"this_property": ["Our DFT code, r²SCAN single point with density of states (9 atoms, 484 k-points, 3,087-point k-mesh for the density of states): 60 s on 16 vCPUs (AMD EPYC)."]}}